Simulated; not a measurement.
{"formula": "PbGe2Br6", "space_group": "C2/m", "property": "band gap", "method": {"name": "HSE06, without phonons or spin–orbit coupling, but for the values that name the coupling", "program": "dft", "known_error": "In our tests on ten halides of Tl or Pb, HSE06 without spin–orbit coupling missed the measured gap by 0.3 eV on average, either way."}, "notes": ["HSE06's band edges were sought on its k-mesh, at points where the ground state's bands lie at or near their edges, and where its own levels pointed to a narrower gap. So a place that symmetry doesn't fix is usually taken from those bands, and is only rough.", "The change that spin–orbit coupling makes to the gap is from HSE06 made self-consistent with it.", "In our tests on five halides of Tl or Pb, HSE06's gap with the coupling was 0.4 to 1.0 eV narrower than the measured one.", "Coordinates of k are in the reciprocal axes of the conventional cell."], "structure": {"cell": {"a": 17.258, "b": 4.107, "c": 8.079, "beta": 99.84}, "sites": [["Pb", "2a", 0, 0, 0], ["Ge", "4i", 0.3298, 0, 0.6581], ["Br", "4i", 0.1781, 0, 0.1057], ["Br", "4i", 0.168, 0, 0.5853], ["Br", "4i", 0.4986, 0, 0.7282]], "relaxed_in": "r²SCAN+rVV10", "starting_structure": "a calculated one from the Alexandria database"}, "values": {"band_gap_eV": 2.99, "gap_type": "indirect", "valence_top_at": "near k = (0.99, 0.27, −0.48)", "conduction_bottom_at": "zone-boundary point k = (1, 0, −0.5)", "least_direct_gap_eV": 3.04, "least_direct_gap_at": "zone-boundary point k = (1, 0, −0.5)", "band_gap_with_spin_orbit_eV": 2.84, "gap_type_with_spin_orbit": "indirect, but nearly direct", "least_direct_gap_with_spin_orbit_eV": 2.85}, "ground_state": {"method": "r²SCAN+rVV10", "program": "dft", "energy_above_hull_meV_per_atom": 34, "band_gap_eV": 2.47, "band_gap_with_spin_orbit_eV": 2.33, "magnetic_order": "none"}, "run_times": {"this_property": ["HSE06 single point with band energies, 2 runs (9 atoms): 12 s (15 k-points, bands at 3 k-points) and 14 s (36 k-points, bands at 6 k-points) on 16 vCPUs (Intel Xeon).", "HSE06+SOC single point with band energies (9 atoms, 15 k-points, bands at 3 k-points): 66 s on 16 vCPUs (Intel Xeon).", "Together these used 25 vCPU-minutes."]}}